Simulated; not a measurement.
{"material": "amorphous SiO₂/largely crystalline HfO₂ with an oxide layer of 50% Ti and 50% U", "family": "dipole layers between amorphous silica and largely crystalline hafnia", "design": {"dopant": "U", "codopant": "Ti", "share": 50}, "added_cations_1e14_per_cm2": {"Ti": 3.63, "U": 3.63}, "method": "Learned potentials made this structure. NEP89 quenched the two films, and PET-MAD relaxed them, and then, with every mass set to 25 u, melted the middle of the stack at 5000 K, held it at 3200 K for 4.5 ps, cooled it to 1400 K in 9 ps and then to 100 K, and relaxed it. r²SCAN at 500 eV (PAW, Γ point, dipole correction) then relaxed it for up to 12 steps, towards 0.12 eV/Å. Atoms tagged 0 stayed where the potentials put them, and those tagged 2 moved as one body. The undoped stacks' and crystalline oxides' values were calculated beforehand in the DFT code, with the same PAW files. A threshold shift is the vacuum step of a blank, which is the same stack with a layer of HfO₂, less this stack's.", "check_against_measurements": "This method missed its check: for six elements, differences between mean shifts were 0.32 V off, where 0.25 was allowed and predicting no change gives 0.44. That supports a large change's direction, and not its size. The other quantities are unchecked. Measured with Ti alone, in other stacks: about +0.25 V for 1 nm of its oxide (Maeng et al., Applied Physics Letters 96, 082905, 2010). No measured shift was compared for U.", "limits": "There is no silicon channel, gate metal or fixed charge, and the layer was put at the interface by hand. The potentials have no explicit long-range electrostatics. PET-MAD's energies favour large dipoles more than r²SCAN's do, so it probably exaggerates differences between layers. The slab's free faces can set its gap. The melt's height is fixed by an assumed volume for each oxide, which the added thickness mostly repeats.", "note": "This is one small glass. Its step scatters from glass to glass by 0.6 to 1.2 V, depending on the layer, so only the mean of many is a prediction. A state's shares are as the DFT code divides it among the atoms, and another division would give other shares.", "zero_of_the_shifts": "The blank only adds HfO₂ to HfO₂, which should shift nothing, yet its vacuum step lies 0.26 ± 0.05 V from that of the stack with no layer, for an unknown cause. So the zero of these shifts is unsure by about that much, and those from the blank were mostly more negative than the measured ones. This layer's mean shift is negative from the blank and positive from the stack with no layer, so the calculation doesn't show which way it moves a threshold.", "threshold_shift_of_all_cells_V": {"mean": -0.193, "standard_error": 0.068, "cells": 116, "mean_from_the_stack_with_no_layer": 0.072}, "r2SCAN": {"vacuum_step_hafnia_less_silica_eV": -2.133, "slab_gap_eV": 1.542, "highest_filled_state_shares": {"O": 0.82, "Si": 0.02, "Hf": 0.0, "U": 0.15, "Ti": 0.01}, "lowest_empty_state_shares": {"O": 0.09, "Si": 0.0, "Hf": 0.0, "U": 0.91, "Ti": 0.0}, "threshold_shift_V": 0.541, "largest_force_left_eV_per_angstrom": 0.117, "dopants": {"Ti": {"effective_coordination_number": 4.47, "oxygen_bond_angstrom": 1.882, "share_of_its_oxygens_on_Si": 0.19, "share_of_its_oxygens_on_Hf": 0.62}, "U": {"effective_coordination_number": 5.03, "oxygen_bond_angstrom": 2.039, "share_of_its_oxygens_on_Si": 0.27, "share_of_its_oxygens_on_Hf": 0.45}}, "Si_O_Si_bridges": 43, "oxygens_on_one_Si": 10, "O_O_bonds": 0}, "structure_from_the_learned_potentials": {"cell_angstrom": [10.5, 10.5, 30.0], "elements": "O O O Si O Si O Si O O O Si Si O Si O Si O O Si O O O Si Si O O O Si Si O Si O Si O Si O Si O Si O O Si O Si O O O O Si O O O O O O O O O O Si O Si O Si O O O O O Si O O O O O Hf O Hf Hf Hf Hf O O O O Hf O O Hf O O Hf O O Hf O O Hf O O O Hf O O O O Hf O Hf Hf O O O Hf O Hf O Hf O Hf O O Hf O O O O O O O O O O Hf Hf O Hf O Hf O O Hf O O U Ti Ti U O U O O O O O O O Ti O O U O O O O Ti O O O O O", "tags": "0001011001011100000101101101110001101010100110110100101011000011010100011111211122112121222222122211211121212212221112121112222121121121221221121111111111111111111111111111", "positions_angstrom": [[5.747, 2.725, 7.814], [1.735, 3.892, 5.845], [0.318, 4.396, 7.992], [6.414, 2.943, 9.272], [6.294, 5.914, 7.674], [4.473, 2.776, 11.59], [1.589, 3.94, 10.221], [0.259, 4.372, 6.365], [9.318, 0.576, 5.584], [10.081, 5.554, 10.199], [5.131, 6.697, 5.578], [10.25, 6.873, 13.088], [0.901, 5.118, 9.34], [3.274, 1.912, 10.829], [8.843, 1.992, 6.244], [10.344, 5.91, 5.961], [7.461, 5.685, 8.776], [9.013, 8.357, 6.224], [1.593, 8.544, 7.948], [5.715, 7.522, 14.105], [6.5, 4.325, 5.623], [8.272, 1.386, 12.327], [7.048, 7.347, 15.06], [5.953, 2.95, 6.225], [2.801, 7.754, 8.836], [2.382, 10.056, 11.424], [3.918, 0.04, 8.811], [0.959, 7.757, 12.385], [9.492, 4.729, 11.492], [3.746, 9.948, 10.439], [9.634, 3.344, 5.754], [9.035, 6.769, 6.426], [1.346, 0.962, 8.616], [2.159, 3.022, 11.408], [1.175, 1.149, 15.123], [6.416, 5.857, 6.045], [6.164, 6.904, 12.64], [2.049, 9.017, 6.465], [7.277, 1.73, 9.919], [10.226, 0.905, 8.647], [7.197, 6.57, 10.144], [4.352, 7.884, 7.917], [3.193, 3.701, 6.574], [1.999, 6.33, 9.128], [7.477, 6.524, 11.773], [0.735, 9.336, 5.608], [3.421, 8.342, 10.173], [7.942, 4.964, 11.933], [9.304, 1.963, 7.813], [8.624, 1.826, 10.819], [8.743, 6.346, 7.998], [9.842, 10.011, 7.92], [1.088, 2.313, 12.35], [4.4, 3.028, 5.66], [0.416, 8.556, 18.834], [3.531, 5.275, 7.054], [5.378, 3.402, 10.413], [3.378, 3.833, 12.206], [7.236, 1.981, 5.909], [2.794, 10.474, 6.573], [9.833, 9.723, 6.32], [7.792, 6.409, 5.47], [1.618, 9.235, 12.59], [9.732, 0.846, 10.173], [3.943, 6.858, 6.681], [10.296, 7.02, 14.704], [7.516, 4.09, 9.093], [8.835, 7.288, 12.328], [2.828, 7.73, 5.867], [3.059, 2.506, 7.696], [2.815, 0.906, 7.925], [5.243, 9.063, 13.977], [2.048, 0.479, 20.556], [3.785, 3.112, 18.905], [1.707, 3.587, 16.877], [0.293, 3.25, 18.962], [0.377, 5.634, 24.099], [2.055, 5.661, 20.401], [10.444, 7.326, 16.674], [0.347, 1.657, 20.367], [2.128, 8.298, 22.995], [7.376, 5.635, 24.099], [2.879, 10.079, 17.214], [9.827, 2.85, 14.483], [7.378, 6.887, 22.516], [6.302, 10.477, 17.448], [9.126, 8.298, 22.998], [5.733, 2.459, 20.735], [7.375, 4.163, 22.712], [5.623, 3.047, 23.001], [0.376, 9.413, 22.712], [9.125, 4.487, 24.527], [7.378, 0.382, 24.105], [7.374, 1.636, 22.524], [7.072, 7.494, 18.829], [0.376, 0.381, 24.106], [5.631, 9.735, 24.527], [2.126, 4.485, 24.529], [2.105, 4.298, 18.926], [2.111, 2.98, 20.818], [7.379, 9.416, 22.708], [5.506, 8.027, 20.845], [7.426, 6.405, 20.456], [5.398, 5.493, 20.286], [5.621, 1.679, 24.478], [8.707, 8.487, 17.167], [2.124, 6.927, 24.467], [0.301, 7.052, 20.316], [5.626, 6.93, 24.469], [3.875, 5.634, 24.097], [5.475, 4.347, 18.452], [3.873, 4.161, 22.709], [9.124, 9.733, 24.53], [9.128, 1.677, 24.478], [2.242, 9.6, 19.114], [9.046, 7.928, 20.91], [7.606, 1.522, 20.375], [2.124, 1.675, 24.48], [9.491, 10.118, 18.16], [5.624, 4.489, 24.523], [3.794, 1.77, 20.419], [3.637, 5.537, 18.155], [9.429, 0.226, 20.211], [2.124, 3.044, 23.004], [0.376, 6.886, 22.514], [3.876, 6.887, 22.514], [2.129, 9.732, 24.525], [9.164, 3.359, 16.923], [9.129, 6.928, 24.471], [6.783, 10.198, 20.146], [0.495, 5.927, 18.295], [0.376, 1.634, 22.522], [0.712, 0.732, 18.379], [4.207, 0.076, 19.449], [9.124, 3.046, 23.003], [3.802, 6.732, 20.398], [3.873, 1.635, 22.522], [5.629, 8.298, 22.995], [4.512, 6.71, 14.899], [3.878, 0.382, 24.105], [3.881, 9.414, 22.711], [9.118, 2.752, 20.927], [9.291, 4.656, 18.462], [0.376, 4.161, 22.712], [6.944, 1.079, 14.923], [6.312, 0.216, 13.091], [7.266, 7.082, 16.816], [4.138, 6.837, 16.696], [5.684, 9.174, 18.894], [0.395, 9.298, 16.323], [10.181, 1.306, 13.583], [2.1, 8.184, 20.855], [6.128, 2.82, 17.287], [7.629, 9.49, 13.082], [7.396, 4.649, 19.139], [2.281, 7.487, 16.408], [5.27, 1.976, 12.75], [5.88, 5.73, 17.041], [7.145, 1.473, 16.756], [3.711, 8.067, 18.88], [2.397, 9.342, 13.987], [0.311, 2.26, 16.663], [8.168, 1.372, 18.436], [0.185, 10.131, 12.794], [5.354, 8.161, 16.981], [9.337, 5.571, 20.323], [2.11, 9.29, 15.824], [9.457, 3.194, 11.014], [5.108, 10.198, 11.269], [8.773, 5.998, 16.976], [10.438, 5.27, 12.706], [9.339, 0.862, 16.381]]}, "structure_after_r2SCAN": {"cell_angstrom": [10.5, 10.5, 30.0], "elements": "O O O Si O Si O Si O O O Si Si O Si O Si O O Si O O O Si Si O O O Si Si O Si O Si O Si O Si O Si O O Si O Si O O O O Si O O O O O O O O O O Si O Si O Si O O O O O Si O O O O O Hf O Hf Hf Hf Hf O O O O Hf O O Hf O O Hf O O Hf O O Hf O O O Hf O O O O Hf O Hf Hf O O O Hf O Hf O Hf O Hf O O Hf O O O O O O O O O O Hf Hf O Hf O Hf O O Hf O O U Ti Ti U O U O O O O O O O Ti O O U O O O O Ti O O O O O", "tags": "0001011001011100000101101101110001101010100110110100101011000011010100011111211122112121222222122211211121212212221112121112222121121121221221121111111111111111111111111111", "positions_angstrom": [[5.747, 2.725, 7.814], [1.735, 3.892, 5.845], [0.318, 4.396, 7.992], [6.38, 2.982, 9.268], [6.294, 5.914, 7.674], [4.436, 2.857, 11.54], [1.544, 3.95, 10.21], [0.259, 4.372, 6.365], [9.318, 0.576, 5.584], [10.063, 5.592, 10.172], [5.131, 6.697, 5.578], [10.245, 6.943, 12.969], [0.886, 5.137, 9.326], [3.273, 1.965, 10.77], [8.843, 1.992, 6.244], [10.344, 5.91, 5.961], [7.461, 5.685, 8.776], [9.013, 8.357, 6.224], [1.593, 8.544, 7.948], [5.678, 7.63, 13.965], [6.5, 4.325, 5.623], [8.267, 1.411, 12.272], [7.028, 7.439, 14.872], [5.953, 2.95, 6.225], [2.802, 7.745, 8.827], [2.296, 10.111, 11.246], [3.918, 0.04, 8.811], [0.959, 7.786, 12.236], [9.472, 4.774, 11.462], [3.721, 9.942, 10.385], [9.634, 3.344, 5.754], [9.035, 6.769, 6.426], [1.346, 0.962, 8.616], [2.127, 3.019, 11.367], [1.195, 1.371, 14.953], [6.416, 5.857, 6.045], [6.121, 7.002, 12.514], [2.049, 9.017, 6.465], [7.215, 1.756, 9.932], [10.226, 0.905, 8.647], [7.186, 6.604, 10.102], [4.352, 7.884, 7.917], [3.193, 3.701, 6.574], [2.002, 6.326, 9.121], [7.467, 6.583, 11.714], [0.735, 9.336, 5.608], [3.426, 8.325, 10.174], [7.928, 5.029, 11.92], [9.304, 1.963, 7.813], [8.6, 1.879, 10.762], [8.743, 6.346, 7.998], [9.842, 10.011, 7.92], [1.049, 2.242, 12.257], [4.4, 3.028, 5.66], [0.341, 8.8, 18.536], [3.531, 5.275, 7.054], [5.337, 3.51, 10.373], [3.309, 3.85, 12.195], [7.236, 1.981, 5.909], [2.794, 10.474, 6.573], [9.833, 9.723, 6.32], [7.792, 6.409, 5.47], [1.575, 9.281, 12.426], [9.704, 0.874, 10.162], [3.943, 6.858, 6.681], [10.292, 7.146, 14.572], [7.516, 4.09, 9.093], [8.82, 7.364, 12.239], [2.828, 7.73, 5.867], [3.059, 2.506, 7.696], [2.815, 0.906, 7.925], [5.227, 9.185, 13.85], [1.98, 0.769, 20.281], [3.668, 3.376, 18.618], [1.649, 3.86, 16.62], [0.22, 3.471, 18.669], [0.282, 5.962, 23.801], [1.974, 5.949, 20.212], [10.437, 7.551, 16.5], [0.257, 1.907, 20.097], [2.033, 8.627, 22.696], [7.281, 5.963, 23.801], [2.839, 10.337, 16.955], [9.785, 2.942, 14.211], [7.282, 7.216, 22.217], [6.388, 10.749, 17.236], [9.031, 8.626, 22.699], [5.638, 2.798, 20.4], [7.28, 4.492, 22.413], [5.528, 3.376, 22.703], [0.28, 9.742, 22.413], [9.03, 4.815, 24.228], [7.283, 0.711, 23.807], [7.279, 1.965, 22.225], [7.02, 7.78, 18.62], [0.281, 0.71, 23.807], [5.536, 10.064, 24.228], [2.031, 4.813, 24.231], [1.994, 4.599, 18.719], [2.009, 3.279, 20.533], [7.284, 9.744, 22.41], [5.376, 8.379, 20.552], [7.369, 6.659, 20.21], [5.347, 5.803, 20.078], [5.526, 2.007, 24.179], [8.645, 8.743, 16.905], [2.03, 7.256, 24.169], [0.222, 7.326, 20.054], [5.531, 7.258, 24.171], [3.78, 5.963, 23.799], [5.389, 4.579, 18.29], [3.778, 4.49, 22.411], [9.029, 10.062, 24.231], [9.033, 2.006, 24.179], [2.173, 9.883, 18.833], [8.973, 8.216, 20.611], [7.505, 1.869, 20.076], [2.029, 2.003, 24.182], [9.408, 10.368, 17.921], [5.529, 4.817, 24.225], [3.691, 2.059, 20.13], [3.558, 5.836, 18.053], [9.35, 0.493, 19.956], [2.029, 3.373, 22.706], [0.281, 7.215, 22.216], [3.782, 7.216, 22.216], [2.034, 10.061, 24.226], [9.123, 3.65, 16.606], [9.034, 7.256, 24.173], [6.771, 10.511, 19.848], [0.46, 6.128, 18.096], [0.281, 1.963, 22.224], [0.642, 0.955, 18.117], [4.134, 0.372, 19.172], [9.029, 3.375, 22.705], [3.718, 7.016, 20.101], [3.778, 1.964, 22.224], [5.534, 8.627, 22.697], [4.455, 6.875, 14.77], [3.783, 0.71, 23.806], [3.786, 9.743, 22.412], [9.04, 3.063, 20.618], [9.19, 4.854, 18.26], [0.281, 4.49, 22.414], [6.941, 1.319, 14.753], [6.299, 0.292, 12.978], [7.259, 7.363, 16.638], [4.13, 7.097, 16.566], [5.618, 9.477, 18.643], [0.344, 9.507, 16.014], [10.14, 1.3, 13.504], [2.037, 8.492, 20.535], [6.078, 3.091, 17.08], [7.654, 9.61, 13.129], [7.32, 4.824, 18.961], [2.216, 7.714, 16.259], [5.293, 2.071, 12.654], [5.795, 6.011, 16.939], [7.153, 1.796, 16.517], [3.674, 8.347, 18.549], [2.419, 9.429, 13.776], [0.274, 2.535, 16.429], [8.211, 1.722, 18.178], [0.128, 10.116, 12.709], [5.383, 8.439, 16.715], [9.269, 5.845, 20.068], [2.078, 9.476, 15.598], [9.424, 3.238, 10.995], [5.058, 10.229, 11.243], [8.736, 6.255, 16.857], [10.424, 5.327, 12.666], [9.324, 1.093, 16.099]]}, "run_times": ["melt and quench of 2 cells with the learned potential PET-MAD, 64 runs (172 atoms): 2,239 to 7,518 s each on 4 vCPUs (AMD EPYC, Intel Xeon).", "r²SCAN relaxation, 127 runs (172 atoms): 419 to 7,161 s each on 16 vCPUs (AMD EPYC, Intel Xeon).", "HSE06 single point, 3 runs (172 atoms): 728 to 854 s each on 16 vCPUs (AMD EPYC)."]}